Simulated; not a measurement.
{"formula": "GeSi2O6", "space_group": "C2/c", "property": "point defect", "of": {"defect": "interstitial H"}, "method": {"name": "r²SCAN supercell at one k-point, searched from several starting structures in PBEsol, corrected for its size, and set against HSE06's band edges", "program": "VASP 6.6.1, with our DFT code for the band edges and the permittivity, and pydefect 0.10.1 for the correction", "known_error": "Hydrogen's levels were 0.07 eV from measured ones on average in eight semiconductors, though in wide gaps it came out deep where a shallow state is also seen; formation energies were 0.5 eV off for Schottky and Frenkel pairs, nearly all in halides, and a like calculation of neutral oxygen vacancies was 0.8 eV off."}, "notes": ["Charges from +1 to −1 were calculated, in a supercell of 72 atoms whose images lie 10.5 Å apart. There, at one mean-value k-point, away from Γ, VASP relaxed ten defect structures with PBEsol, and then, with r²SCAN, the best at each charge that the defect held. A relaxation stops, often at its first step in the second functional, once it is predicted to gain under 4 meV more in the first or 8 meV in the second, and that gain is counted. One that runs out of steps may have up to 50 meV left. The size correction (after Kumagai and Oba) uses a static permittivity of 3.7 to 5.1 by axis.", "Only its likeliest places were calculated, so a lower one may have been missed. Only the nearest neighbours are listed, so longer bonds may be left out. HSE06 often makes so wide a gap too narrow, by a few tenths of an eV or, in the widest, by over 2 eV, so levels may lie further from one edge or both than is given, and one just inside the true gap may be missed. The edges' error also passes into the formation energies of charged states, and of those with a shallow or localised carrier.", "The remaining notes are on the crystal's structure and ground state.", "The gap in r²SCAN is typically 20 to 30% too narrow, by our tests."], "caution": "The crystal's structure or ground state is in some doubt; see the notes after the results.", "values": {"host_band_gap_eV": 6.63, "stable_charges": [1, -1], "transition_levels": [{"charges": "+1/-1", "above_valence_band_eV": 4.53, "below_conduction_band_eV": 2.1}], "formation_energy_with_fermi_level_at_valence_band_top_eV": {"+1": -2.25, "0": 2.45, "-1": 6.8}, "formation_energy_with_fermi_level_in_mid_gap_eV": 1.06, "growth_for_these_energies": {"favours_the_defect": "most", "chemical_potentials_from_elements_at_0_K_eV": {"H": -0.71}, "in_equilibrium_with": ["H₂ gas at 1000 K and 1 bar"]}, "capture_of_a_carrier": {"charge_before": -1, "captures": "hole", "zero_phonon_line_eV": 4.35, "relaxation_energy_eV": 2.53, "mean_phonon_energy_meV": null, "huang_rhys_factor": null, "classical_barrier_to_nonradiative_capture_eV": null, "emission_peak_if_radiative_eV": 1.81, "emission_width_at_300_K_eV": 0.99}}, "structure": {"cell": {"a": 10.458, "b": 10.718, "c": 5.202, "beta": 120.38}, "sites": [["Ge", "4e", 0, 0.2088, 0.25], ["Si", "8f", 0.2117, 0.4201, 0.2928], ["O", "8f", 0.1145, 0.1161, 0.5543], ["O", "8f", 0.1092, 0.297, 0.1539], ["O", "8f", 0.1745, 0.4807, 0.5319]], "relaxed_in": "r²SCAN", "starting_structure": "a calculated one from the Alexandria database"}, "ground_state": {"method": "r²SCAN", "program": "our DFT code", "energy_above_hull_meV_per_atom": 42, "magnetic_order": "none"}, "notes_on_the_results": {"notes": ["Aligned by the mean electrostatic potential, HSE06's valence-band top lies 0.87 eV below r²SCAN's, and its conduction-band bottom 0.35 eV above r²SCAN's, whose gap is 5.41 eV with the supercell's settings. Unless it is said below, a deep level stays put while those edges move, so its depth changes by that edge's shift.", "The level (+1/−1) takes more than one electron at once (negative U), and there the charge 0 lies 0.18 eV higher.", "At a charge of +1, it has 1 O at 1.00 Å. At a charge of −1, it has 1 Ge at 1.55 Å.", "At a charge of −1 the defect can capture a hole from the valence-band top, which frees 4.35 eV. The atoms then rearrange, by 10.0 amu^½ Å in mass-weighted distance, and give 2.53 eV to phonons, so the emission peaks at 1.81 eV. Of that relaxation, 0.35 eV is the correction for the cell's size, mostly for the ions' polarisation beyond it. The motion and its forces are only those within the cell. An atom moves by 1.5 Å or more, so that distance is too long if a like site lies nearer. By the forces that set off that motion, the phonons' mean energy is 54 meV, and so the Huang–Rhys factor is 46. That makes the band 0.87 eV wide at half its height in the cold, and 0.99 eV at 300 K. The two states' parabolas cross 0.33 eV up, which is the classical barrier to capture without light. Any error in HSE06's gap passes into these energies. This capture is at the level (0/−1), 4.35 eV above the valence-band top and 2.28 eV below the conduction-band bottom. That isn't among the levels above, since the state at a charge of 0 misses being stable by 0.18 eV where it comes nearest. In that state, with one unpaired electron and 67% of the atoms' spin on one Ge and one O, it has 1 O at 1.01 Å. One pair of parabolas doesn't describe so long a move, so the phonons' energy, the Huang–Rhys factor and the barrier can't be trusted. The hole is taken from its band's edge, though by this method it first traps itself in this crystal, by 0.71 eV, which would lower the zero-phonon line by as much. In our tests in GaN, this method's emission peaks were 0.15 to 0.9 eV too low.", "H₂ is taken as no richer than at 1000 K and 1 bar, and all else is at 0 K. Steam and hydrogen's other gaseous compounds are counted only as solids at 0 K, so in a crystal that hydrogen reduces easily the true formation energy is higher. With the Fermi level less than 2.25 eV above the valence-band top its energy is below zero, so it would form until it had pushed the Fermi level back.", "The remaining notes are on the crystal's structure and ground state.", "The crystal's relaxation moved far from the starting structure."]}, "run_times": {"this_property": ["Our DFT code, r²SCAN single point (18 atoms, 45 k-points): 8 s on 4 vCPUs (Intel Xeon 6975P-C).", "Our DFT code, HSE06 single point (18 atoms, 24 k-points): 36 s on 16 vCPUs (AMD EPYC).", "Our DFT code, r²SCAN single point with band energies (18 atoms, 90 k-points, bands at 4 k-points): 16 s on 4 vCPUs (AMD EPYC).", "Our DFT code, r²SCAN DFPT Γ-point phonons, permittivity and Born charges with their ground state (18 atoms, 45 k-points, further k-points of its own for the field's response): 29 s on 16 vCPUs (AMD EPYC).", "pydefect, finite-size charge corrections, 11 runs: 2 to 4 s each on 4 vCPUs (Intel Xeon), summing to 27 s.", "Its runs, timed or not, include those on the perfect crystal, and any on an element, but not those behind its hull of competing phases."]}}